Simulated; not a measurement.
{"series": "The step along [1-10] on Ta(110)", "what_changes": "the terraces' width", "about": "These values are gathered from the members' own records, and the series may have further members that aren't given here. A pair of members is compared in the methods that have both. The methods disagree on it if two put it in opposite orders, each by more than any stated margin, and it's otherwise too close to tell if one is within that margin. Signs are counted likewise. A percentage is null where the mean size is within the margin. Agreement between methods doesn't show that they're right.", "quantities": [{"quantity": "the step's energy, in meV/Å", "methods_and_checks": ["Single points in VASP on PBEsol's structures, each stretched to the method's own bulk lattice, at 0 K and with no reconstruction. The slabs are about 18 Å thick, with 0.3 eV of smearing. The method missed our check against 13 measured step energies: r²SCAN+rVV10 was within 20% on Cu, Ag, Pt and Pb, but far off on TiN(111) and Nb(110). Its dipoles were 28% and 76% under two measured ones."], "members": [{"member": "4.9 Å, on (3 3 -2)", "r²SCAN+rVV10": 206.4, "PBEsol": 198.5, "RPBE": 171.3, "LDA": 201.3}, {"member": "8.2 Å, on (5 5 -2)", "note": "In r²SCAN+rVV10, spin lowers the thinner slab by 3 meV for each period of step, so that method's values, which are without spin, aren't of its lowest state. The other methods weren't tried with spin.", "r²SCAN+rVV10": 205.3, "PBEsol": 198.5, "RPBE": 171.4, "LDA": 200.4}, {"member": "11.5 Å, on (7 7 -2)", "r²SCAN+rVV10": 206.3, "PBEsol": 197.8, "RPBE": 171.0, "LDA": 200.6}, {"member": "14.8 Å, on (9 9 -2)", "r²SCAN+rVV10": 203.9, "PBEsol": 197.4, "RPBE": 168.9, "LDA": 201.4}], "agreement": {"margin": 3.0, "all methods": {"on_each_member's_sign": {"agree": 4, "disagree": 0}, "on_each_pair's_order": {"agree": 0, "disagree": 0, "too_close_to_tell": 6}}, "PBEsol against r²SCAN+rVV10": {"on_each_member's_sign": {"agree": 4, "disagree": 0}, "on_each_pair's_order": {"agree": 0, "disagree": 0, "too_close_to_tell": 6}, "mean_difference": -7.43, "mean_absolute_difference_as_percent_of_the_mean_size": 3.6, "mean_absolute_difference_in_changes_between_members_as_percent_of_their_mean_size": null}, "RPBE against r²SCAN+rVV10": {"on_each_member's_sign": {"agree": 4, "disagree": 0}, "on_each_pair's_order": {"agree": 0, "disagree": 0, "too_close_to_tell": 6}, "mean_difference": -34.8, "mean_absolute_difference_as_percent_of_the_mean_size": 16.9, "mean_absolute_difference_in_changes_between_members_as_percent_of_their_mean_size": null}, "LDA against r²SCAN+rVV10": {"on_each_member's_sign": {"agree": 4, "disagree": 0}, "on_each_pair's_order": {"agree": 0, "disagree": 0, "too_close_to_tell": 6}, "mean_difference": -4.55, "mean_absolute_difference_as_percent_of_the_mean_size": 2.2, "mean_absolute_difference_in_changes_between_members_as_percent_of_their_mean_size": null}}}, {"quantity": "the step's dipole, in debye for each period", "methods_and_checks": ["Single points in VASP on PBEsol's structures, each stretched to the method's own bulk lattice, at 0 K and with no reconstruction. The slabs are about 18 Å thick, with 0.3 eV of smearing. The method missed our check against 13 measured step energies: r²SCAN+rVV10 was within 20% on Cu, Ag, Pt and Pb, but far off on TiN(111) and Nb(110). Its dipoles were 28% and 76% under two measured ones."], "members": [{"member": "4.9 Å, on (3 3 -2)", "r²SCAN+rVV10": 0.626, "PBEsol": 0.547, "RPBE": 0.58, "LDA": 0.5}, {"member": "8.2 Å, on (5 5 -2)", "note": "In r²SCAN+rVV10, spin lowers the thinner slab by 3 meV for each period of step, so that method's values, which are without spin, aren't of its lowest state. The other methods weren't tried with spin.", "r²SCAN+rVV10": 0.649, "PBEsol": 0.558, "RPBE": 0.592, "LDA": 0.508}, {"member": "11.5 Å, on (7 7 -2)", "r²SCAN+rVV10": 0.7, "PBEsol": 0.601, "RPBE": 0.635, "LDA": 0.547}, {"member": "14.8 Å, on (9 9 -2)", "r²SCAN+rVV10": 0.703, "PBEsol": 0.599, "RPBE": 0.636, "LDA": 0.541}], "agreement": {"margin": 0.02, "all methods": {"on_each_member's_sign": {"agree": 4, "disagree": 0}, "on_each_pair's_order": {"agree": 4, "disagree": 0, "too_close_to_tell": 2}}, "PBEsol against r²SCAN+rVV10": {"on_each_member's_sign": {"agree": 4, "disagree": 0}, "on_each_pair's_order": {"agree": 4, "disagree": 0, "too_close_to_tell": 2}, "mean_difference": -0.0932, "mean_absolute_difference_as_percent_of_the_mean_size": 13.9, "mean_absolute_difference_in_changes_between_members_as_percent_of_their_mean_size": 29.4}, "RPBE against r²SCAN+rVV10": {"on_each_member's_sign": {"agree": 4, "disagree": 0}, "on_each_pair's_order": {"agree": 4, "disagree": 0, "too_close_to_tell": 2}, "mean_difference": -0.0587, "mean_absolute_difference_as_percent_of_the_mean_size": 8.8, "mean_absolute_difference_in_changes_between_members_as_percent_of_their_mean_size": 25.2}, "LDA against r²SCAN+rVV10": {"on_each_member's_sign": {"agree": 4, "disagree": 0}, "on_each_pair's_order": {"agree": 4, "disagree": 0, "too_close_to_tell": 2}, "mean_difference": -0.145, "mean_absolute_difference_as_percent_of_the_mean_size": 21.7, "mean_absolute_difference_in_changes_between_members_as_percent_of_their_mean_size": 42.6}}}]}